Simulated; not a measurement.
{"formula": "RbH2PO3", "space_group": "P2_1/c", "property": "point defect", "of": {"defect": "Sr on Rb's site", "site": ["Rb", "4e", 0.0531, 0.0192, 0.2305]}, "method": {"name": "r²SCAN supercell at one k-point, searched from several starting structures in PBEsol, corrected for its size, and set against HSE06's band edges", "program": "VASP 6.6.1, with our DFT code for the band edges and the permittivity, and pydefect 0.10.1 for the correction"}, "notes": ["The remaining notes are on the crystal's structure and ground state.", "The gap in r²SCAN is typically 20 to 30% too narrow, by our tests."], "caution": "Some of these results are doubtful; see the notes after them.", "structure": {"cell": {"a": 7.547, "b": 8.695, "c": 12.535, "beta": 102.59}, "sites": [["Rb", "4e", 0.0531, 0.0192, 0.2305], ["Rb", "4e", 0.3992, 0.2408, 0.4875], ["H", "4e", 0.1945, 0.5906, 0.0187], ["H", "4e", 0.2676, 0.5916, 0.5487], ["H", "4e", 0.2357, 0.1505, 0.6931], ["H", "4e", 0.3704, 0.6384, 0.2444], ["P", "4e", 0.0719, 0.715, 0.0027], ["P", "4e", 0.4738, 0.5022, 0.2529], ["O", "4e", -0.0008, 0.7368, 0.1036], ["O", "4e", 0.062, 0.1891, 0.604], ["O", "4e", 0.1943, 0.6436, 0.4815], ["O", "4e", 0.3297, 0.1291, 0.7612], ["O", "4e", 0.395, 0.0052, 0.1374], ["O", "4e", 0.4497, 0.5149, 0.847]], "relaxed_in": "r²SCAN", "starting_structure": "a measured one from the Crystallography Open Database"}, "values": {"host_band_gap_eV": 8.1, "stable_charges": null, "transition_levels": [{"charges": "+1/0", "above_valence_band_eV": null, "below_conduction_band_eV": null}, {"charges": "0/-1", "above_valence_band_eV": null, "below_conduction_band_eV": null}], "formation_energy_with_fermi_level_at_valence_band_top_eV": {"+1": -3.14, "0": null, "-1": 8.74}, "formation_energy_with_fermi_level_in_mid_gap_eV": 0.91, "growth_for_these_energies": {"chemical_potentials_from_elements_at_0_K_eV": {"Sr": -4.79, "Rb": -1.93}, "in_equilibrium_with": ["solid PH₃ from our own calculations", "solid Rb₂HPO₃ (structure by analogy)", "solid RbH₂PO₄ from the Materials Project", "solid RbPO₃ from the Materials Project", "solid Rb₂SrP₂O₇ from the Materials Project"]}, "unpaired_electrons": {"+1": 0, "0": 1, "-1": 0}}, "ground_state": {"method": "r²SCAN", "program": "our DFT code", "energy_above_hull_meV_per_atom": 4, "magnetic_order": "none"}, "notes_on_the_results": {"notes": ["Charges from +1 to −1 were calculated, in a supercell of 112 atoms whose images lie 11.5 Å apart. There, at one mean-value k-point, away from Γ, VASP relaxed 13 defect structures with PBEsol, and then, with r²SCAN, the best at each charge that the defect held. A relaxation stops, often at its first step in the second functional, once it is predicted to gain under 4 meV more in the first or 8 meV in the second, and that gain is counted. One that runs out of steps may have up to 50 meV left. The size correction (after Kumagai and Oba) uses a static permittivity of 4.7 to 5.6 by axis. Of two sites it is on the one that is lowest at a charge of +1, by 0.09 eV in PBEsol. Its other charges were started only there, and on another site its levels may differ.", "Aligned by the mean electrostatic potential, HSE06's valence-band top lies 0.77 eV below r²SCAN's, and its conduction-band bottom 0.25 eV above r²SCAN's, whose gap is 7.08 eV with the supercell's settings. Unless it is said below, a deep level stays put while those edges move, so its depth changes by that edge's shift.", "The charges' crossing (+1/−1) lies 5.94 eV above the valence-band top.", "At a charge of +1, it has 8 O at 2.51 to 2.92 Å, 4 H at 2.72 to 3.61 Å and 1 P at 3.31 Å, where Rb had 8 O at 2.90 to 3.19 Å, 4 H at 2.96 to 3.44 Å and 1 P at 3.53 Å. At a charge of −1, it has 4 H at 2.26 to 3.31 Å, 7 O at 2.51 to 3.21 Å and 1 P at 3.37 Å, where Rb had 8 O at 2.90 to 3.19 Å, 4 H at 2.96 to 3.44 Å and 1 P at 3.53 Å (of which 1 H is now 3.70 Å away and 1 O is now 3.75 Å away), and lies 0.3 Å off the site, and one H atom has moved 2.4 Å towards the defect's site. At a charge of 0 the defect has the localised electron. 32% of its orbital is on one P, with 54% in all on two O nearby. The P's 3 bonds to O, of 1.51 to 1.57 Å, lengthen by between 0.07 and 0.23 Å. The P moves 0.42 Å relative to those neighbours. Another bond of 1.53 Å, between one H and one O, shortens by 0.49 Å.", "By these energies the crystal can't form from H₂ and O₂ at 1000 K and 1 bar (−0.71 eV for H and −1.10 eV for O), so, of the growths that its competing phases allow, the one that needs the least of those gases is taken, whether or not it is the best. These energies put the crystal 4 meV per atom above its competing phases of other formulas, which is within the functional's error, so it is taken as level with them, which narrows the chemical potentials' range or fixes them.", "The following capture's numbers are only for information, and aren't settled, since the energy of one of its two charges isn't. At a charge of 0 the defect can capture a hole from the valence-band top, which frees 5.25 eV. The atoms then move, by 5.7 amu^½ Å in mass-weighted distance, and give 3.77 eV to phonons, so the emission peaks at 1.48 eV. Of that relaxation, 0.38 eV is the correction for the cell's size, mostly for the ions' polarisation beyond it. The motion and its forces are only those within the cell. By the forces that set off that motion, the phonons' mean energy is 68 meV, and so the Huang–Rhys factor is 56. That makes the band 1.19 eV wide at half its height in the cold, and 1.28 eV at 300 K. The two states' parabolas cross 0.15 eV up, which is the classical barrier to capture without light. Any error in HSE06's gap passes into these energies.", "At a charge of 0 the electron is loosely trapped. In our tests such ones came out up to 1.1 eV deeper than in HSE06, so that charge's energy and levels aren't settled.", "These numbers aren't settled, and are only for information. The charges that came out stable are +1, 0 and −1. With the Fermi level at the valence-band top, the formation energy came out at 2.12 eV at a charge of 0. A localised carrier's energy is from an orbital of the distorted cell without it, and moves with its band edge from r²SCAN to HSE06. Counted from the valence-band top, the runs put the level (+1/0) at 5.25 eV and the level (0/−1) at 6.62 eV.", "With the Fermi level less than 3.14 eV above the valence-band top its energy is below zero, so it would form until it had pushed the Fermi level back.", "Only the nearest neighbours are listed, so longer bonds may be left out. HSE06 often makes so wide a gap too narrow, by a few tenths of an eV or, in the widest, by over 2 eV, so levels may lie further from one edge or both than is given, and one just inside the true gap may be missed. The edges' error also passes into the formation energies of charged states, and of those with a shallow or localised carrier."], "on_the_method": {"known_error": "Twenty donors' levels were 0.15 eV from measured ones on average, but the seven deeper than 0.1 eV were 0.4 off and the worst 1.4; formation energies were 0.5 eV off for Schottky and Frenkel pairs, nearly all in halides, and a like calculation of neutral oxygen vacancies was 0.8 eV off."}}, "run_times": {"this_property": ["Our DFT code, r²SCAN single point (56 atoms, 12 k-points): 10 s on 16 vCPUs (AMD EPYC).", "Our DFT code, HSE06 single point with band energies (56 atoms, 12 k-points, bands at 2 k-points): 3.8 min on 32 vCPUs (AMD EPYC).", "Our DFT code, r²SCAN single point with band energies (56 atoms, 24 k-points, bands at 4 k-points): 12 s on 16 vCPUs (AMD EPYC).", "Our DFT code, r²SCAN DFPT Γ-point phonons, permittivity and Born charges with their ground state (56 atoms, 12 k-points, further k-points of its own for the field's response): 2.8 min on 16 vCPUs (AMD EPYC).", "pydefect, finite-size charge corrections, 22 runs: 2 to 4 s each on 4 vCPUs (AMD EPYC), summing to 61 s.", "Its runs, timed or not, include those on the perfect crystal, and any on an element, but not those behind its hull of competing phases."]}}